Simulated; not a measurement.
{"formula": "Ca3Ga3TaSi2O14", "space_group": "P321", "property": "relaxed structure and ground state", "method": {"name": "optB88-vdW", "program": "VASP 6.6.1", "in_general": "The crystal is relaxed with density functional theory in VASP, a plane-wave PAW code, using optB88-vdW, a nonlocal van der Waals functional, with spin. DFT starts from a learned potential's guess (PET-MAD or PET-OMat) where that lies near the starting structure, and from the starting structure too where the guess goes far. A few collinear magnetic orders are tried wherever a moment survives, and the relaxation keeps the starting symmetry unless such an order lowers it. All this is at 0 K, for perfectly ordered crystals, without zero-point energy, spin–orbit coupling or a Hubbard U. VASP gives the energies, forces and stresses, and our own optimiser moves the atoms and the cell, with the stress corrected for the finite cutoff."}, "values": {"volume_Å3_per_atom": 12.5, "density_g_per_cm3": 4.56, "formation_energy_eV_per_atom": -2.881, "band_gap_eV": 4.0, "least_direct_gap_eV": 4.09, "magnetic_order": "none"}, "structure": {"cell": {"a": 8.146, "c": 5.004}, "sites": [["Ca", "3e", 0.4234, 0, 0], ["Ga", "3f", 0.7444, 0, 0.5], ["Ta", "1a", 0, 0, 0], ["Si", "2d", "1/3", "2/3", 0.552], ["O", "2d", "1/3", "2/3", 0.2306], ["O", "6g", 0.0836, 0.2259, 0.2356], ["O", "6g", 0.1542, 0.6769, 0.694]], "relaxed_in": "optB88-vdW", "starting_structure": "a measured one from the Crystallography Open Database", "before_relaxation": {"space_group": "P321", "cell": {"a": 8.108, "c": 4.985}, "sites": [["Ca", "3e", 0.4241, 0, 0], ["Ga", "3f", 0.7457, 0, 0.5], ["Ta", "1a", 0, 0, 0], ["Si", "2d", "1/3", "2/3", 0.5502], ["O", "2d", "1/3", "2/3", 0.2305], ["O", "6g", 0.0849, 0.225, 0.2367], ["O", "6g", 0.1572, 0.6806, 0.6871]]}}, "measured": ["Measured at an unlisted temperature: a = 8.108 Å and c = 4.985 Å (Zeitschrift für Kristallographie - New Crystal Structures 218, 389, 2003; COD 8100499). The relaxed volume is 1.3% larger. In the measured cell, the relaxed fractional coordinates put every atom within 0.05 Å of its measured place."], "notes_on_the_results": {"notes": ["Relaxed Ca₃Ga₃TaSi₂O₁₄: space group P321, 23 atoms in the primitive cell, 12.50 Å³ per atom, 4.56 g/cm³", "Neighbours: Ca has 8 O (4 at 2.35 to 2.36 and 4 at 2.69 to 2.88 Å). Ga has 4 O (2 at 1.85 and 2 at 1.87 Å) [GaO₄ tetrahedron, angles 102 to 127°]. Ta has 6 O at 2.00 Å [TaO₆ octahedron, angles 83 to 102°]. Si has 4 O (1 at 1.61 and 3 at 1.66 Å) [SiO₄ tetrahedron, angles 103 to 115°]. O1 has 1 Si at 1.61 Å and 3 Ca at 2.69 Å. O2 has 1 Ga at 1.85 Å, 1 Ta at 2.00 Å (Ga–O–Ta 115°) and 1 Ca at 2.35 Å. O3 has 1 Si at 1.66 Å, 1 Ga at 1.87 Å (Si–O–Ga 122°) and 2 Ca at 2.36 and 2.88 Å. The shortest Ga–Si distance is 3.09 Å, Ga–Ta 3.25 Å, Ca–Si 3.31 Å, Ca–Ta 3.45 Å, Ga–Ga 3.61 Å and Ca–Ga 3.62 Å.", "Formation energy: −2.881 eV per atom, from fcc Ca (space group Fm-3m), α-Ga (space group Cmce), bcc Ta (space group Im-3m), Si (space group Fd-3m) and O₂ molecules.", "Magnetism: no moments survive from a start with parallel spins.", "Band gap (optB88-vdW): 4.00 eV, indirect, from a point near k = (0, 0, 0.33) to Γ. The least direct gap is 4.09 eV, at Γ. Here k is in the reciprocal axes of the conventional cell."]}, "run_times": {"this_calculation": ["The learned potential PET-MAD, first guess at the structure, which DFT may not use (23 atoms): 10 s on 4 vCPUs (AMD EPYC).", "VASP, optB88-vdW single point, 2 runs (23 atoms): 70 s (72 k-points) and 2.1 min (36 k-points, spin-polarised, light settings) on 32 vCPUs.", "The learned potential PET-OMat, finite-difference Hessian to precondition DFT's relaxation (23 atoms): 11 s on 4 vCPUs (AMD EPYC).", "VASP, optB88-vdW relaxation (23 atoms, 36 k-points, 3 steps): 4.5 min on 32 vCPUs (AMD EPYC).", "VASP, optB88-vdW single point with band energies (23 atoms, 36 k-points, bands at 78 k-points): 3.4 min on 32 vCPUs (AMD EPYC).", "Together these used 6.0 vCPU-hours."]}}